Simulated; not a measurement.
{"formula": "Ba3Ag3InTe6", "space_group": "Cmc2_1", "property": "refractive index and optical absorption", "method": {"name": "r²SCAN+rVV10 by independent particles, moved to HSE06's gap, without excitons, local fields, phonons or spin–orbit coupling", "program": "dft", "known_error": "In our tests on 54 crystals with direct gaps over 1.2 eV, it missed the refractive index measured below the gap by 3% on average, while Abbe numbers were about a quarter too high, and absorption near the edge was often only half the measured."}, "notes": ["If p, d or f levels of Te form a band edge, spin–orbit coupling mixes them, which can brighten a weak or forbidden transition, though not one that parity forbids, and can shrink the spread between polarisations.", "The onsets share the error of HSE06's gap. In our tests on 80 compounds of Cu or Ag, HSE06 missed the measured gap by 0.35 eV on average, and was usually too narrow.", "The remaining notes are on the crystal's structure and ground state.", "r²SCAN+rVV10 puts Cu's and Ag's filled d levels too high, so such a compound's gap is typically 0.6 to 1.1 eV too narrow, and can close.", "With spin–orbit coupling a gap in r²SCAN+rVV10 is usually too narrow, so it needn't be nearer the real one than the gap without."], "caution": "Some of these results are doubtful; see the notes after them.", "structure": {"cell": {"a": 4.578, "b": 28.007, "c": 13.353}, "sites": [["Ag", "4a", 0, 0.1757, 0], ["Ag", "4a", 0, 0.2692, 0.1817], ["Ag", "4a", 0, 0.2834, 0.6102], ["Ba", "4a", 0, 0.2971, 0.9037], ["Ba", "4a", 0, 0.3996, 0.2245], ["Ba", "4a", 0, 0.4206, 0.6186], ["In", "4a", 0, 0.0216, 0.4569], ["Te", "4a", 0, 0.0123, 0.6641], ["Te", "4a", 0, 0.0771, 0.9171], ["Te", "4a", 0, 0.1667, 0.2121], ["Te", "4a", 0, 0.1801, 0.6035], ["Te", "4a", 0, 0.2986, 0.3914], ["Te", "4a", 0, 0.4264, 0.8929]], "relaxed_in": "r²SCAN+rVV10", "starting_structure": "a calculated one from the Open Quantum Materials Database"}, "values": {"refractive_index_at_long_wavelengths": 2.83, "electronic_permittivity": 8.03, "refractive_index_at_589_nm": 3.29, "refractive_index_at_589_nm_by_polarisation": {"along a": 3.27, "along b": 3.28, "along c": 3.32}, "birefringence_at_long_wavelengths": 0.049, "birefringence_at_589_nm": 0.056, "abbe_number": null, "onset_of_direct_absorption_at_1_per_μm_eV": 1.59, "onset_above_band_gap_eV": 0.25, "onset_of_direct_absorption_at_10_per_μm_eV": 2.42, "direct_absorption_at_589_nm_per_μm": 5.0, "efficiency_of_an_ideal_solar_cell_0.5_μm_thick_by_direct_absorption_percent": 27.6}, "ground_state": {"method": "r²SCAN+rVV10", "program": "dft", "energy_above_hull_meV_per_atom": 0, "magnetic_order": "none"}, "notes_on_the_results": {"notes": ["Every transition is moved up by 0.37 eV, which makes the least direct gap 1.33 eV, as in HSE06. That is also its band gap.", "The transition across r²SCAN+rVV10's least direct gap, at Γ, is weak: its Kane energy 2|p|²/m is 0.92 eV, as a mean over polarisations (2.8 along a, 0.00 along b and 0.00 along c). The first transition at that point whose mean Kane energy is 1 eV or more lies 0.30 eV higher.", "Some polarisation reaches 1 per μm at 1.37 eV, and at 1.69 eV all of them do, a spread of 0.32 eV. By axis, it is first reached at 1.37 eV along a, 1.66 eV along b and 1.69 eV along c.", "Up to 8 eV, the mean ε₂, smoothed by 0.1 eV, has peaks of 9.8 at 3.7 eV and 10 at 5.0 eV.", "Light of 589 nm lies above the direct gap, so the index there is the real part of a complex one, which we haven't tested and which can change fast with the wavelength. The mean index rises by 0.2273 from 656 to 486 nm, for an Abbe number of 10.1, which doesn't count, since the crystal absorbs at or near those wavelengths.", "Sunlight (AM1.5G) offers 35.1 mA/cm² above the band gap of 1.33 eV, of which a film 500 nm thick on a mirror, with no reflection at its front, absorbs 29.0. With only the radiative loss of a perfect absorber with that gap, a film's efficiency would be 27.6%.", "Spin–orbit coupling, which is left out, narrows the least direct gap by 0.16 eV, and may move the onsets by as much. The absorption at 589 nm could then be much stronger.", "The remaining notes are on the crystal's structure and ground state.", "The ground state's band edges weren't searched for again with spin–orbit coupling, so its gap with that may be too wide."]}, "run_times": {"this_property": ["HSE06 single point with band energies (26 atoms, 10 k-points, bands at 2 k-points): 47 s on 32 vCPUs (AMD EPYC).", "HSE06 single point (26 atoms, 10 k-points): 40 s on 32 vCPUs (AMD EPYC).", "r²SCAN+rVV10 single point with independent-particle optics (26 atoms, 40 k-points, 20-point k-mesh for the optics, 373 bands, k·p interpolation between the k-points): 1.9 min on 16 vCPUs (AMD EPYC).", "r²SCAN+rVV10 single point with independent-particle optics (26 atoms, 40 k-points, 1 k-point for the optics, 73 empty bands): 96 s on 16 vCPUs (AMD EPYC).", "Together these used 1.7 vCPU-hours."]}}